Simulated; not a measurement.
{"formula": "Mn2RhS4", "space_group": "P4_122", "property": "Bader charges", "method": {"name": "r²SCAN, with Bader's analysis of the density", "program": "our DFT code", "known_error": "In our tests on over 100 crystals, our DFT code's and VASP's mean charges of an element differed by 0.01 e in the median, and by about 0.3 e at most, in perchlorates, where our DFT code's match a calculation with all the electrons."}, "notes": ["Sites are numbered by element in the order of the structure's list, and are given only where an element's atoms differ by 0.05 e or more.", "A Bader charge is not an oxidation state: in a salt it's usually smaller, and in an alloy it also counts how the atoms share the space.", "Our own script averages the atoms' charges, and gives any maximum of the density on a bond between two like atoms of a non-metal or metalloid to those atoms.", "The remaining notes are on the crystal's structure and ground state.", "r²SCAN can choose the wrong magnetic order, or give one to a crystal that really has none."], "caution": "The crystal's structure or ground state is in some doubt; see the notes after the results.", "structure": {"cell": {"a": 7.167, "c": 9.957}, "sites": [["Mn", "4a", 0, 0.2474, 0], ["Mn", "4c", 0.2566, 0.2566, 0.375], ["Rh", "4b", 0.5, 0.2485, 0], ["S", "8d", 0.0177, 0.2577, 0.7586], ["S", "8d", 0.2579, 0.4747, 0.9876]], "relaxed_in": "r²SCAN", "starting_structure": "a calculated one from the Alexandria database"}, "values": {"mean_charges_e": {"Mn": 1.28, "Rh": 0.65, "S": -0.8}, "charges_of_unlike_sites_e": {"Mn1": 1.34, "Mn2": 1.22, "S1": -0.88, "S2": -0.73}, "mean_basin_volumes_Å3": {"Mn": 12.0, "Rh": 14.0, "S": 22.5}}, "ground_state": {"method": "r²SCAN", "program": "our DFT code", "energy_above_hull_meV_per_atom": 30, "magnetic_order": "antiferromagnetic", "kind_of_order_is_decided_in_this_method": false}, "notes_on_the_results": {"notes": ["The remaining notes are on the crystal's structure and ground state.", "The magnetic order is undecided, since the lowest states are too close to rank with confidence.", "In its magnetic order, a distortion shifts atoms by up to 0.10 Å, which is averaged out in the structure that is given.", "Without a U, the gap in r²SCAN of a compound with moments on an open d shell can be several times too narrow."]}, "run_times": {"this_property": ["Our DFT code, r²SCAN single point with Bader charges (56 atoms, 96 k-points, spin-polarised): 5.5 min on 16 vCPUs (AMD EPYC)."]}}